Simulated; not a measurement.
{"formula": "CaAgZn2Ga2", "space_group": "P-3m1", "property": "Bader charges", "method": {"name": "r²SCAN, with Bader's analysis of the density", "program": "our DFT code", "known_error": "In our tests on over 100 crystals, our DFT code's and VASP's mean charges of an element differed by 0.01 e in the median, and by about 0.3 e at most, in perchlorates, where our DFT code's match a calculation with all the electrons."}, "notes": ["A Bader charge is not an oxidation state: in a salt it's usually smaller, and in an alloy it also counts how the atoms share the space.", "Our own script averages the atoms' charges, and gives any maximum of the density on a bond between two like atoms of a non-metal or metalloid to those atoms.", "Electrons between the atoms, as in an electride, count as an atom's unless the density has a maximum there."], "values": {"mean_charges_e": {"Ca": 1.38, "Ag": -0.27, "Zn": -0.18, "Ga": -0.38}, "mean_basin_volumes_Å3": {"Ca": 14.7, "Ag": 19.1, "Zn": 18.0, "Ga": 21.7}}, "structure": {"cell": {"a": 4.322, "c": 6.987}, "sites": [["Ca", "1a", 0, 0, 0], ["Ag", "1b", 0, 0, 0.5], ["Zn", "2d", "1/3", "2/3", 0.3103], ["Ga", "2d", "1/3", "2/3", 0.7201]], "relaxed_in": "r²SCAN", "starting_structure": "a calculated one from the Alexandria database"}, "ground_state": {"method": "r²SCAN", "program": "our DFT code", "energy_above_hull_meV_per_atom": 89, "magnetic_order": "none"}, "run_times": {"this_property": ["Our DFT code, r²SCAN single point with Bader charges (6 atoms, 972 k-points): 14 s on 4 vCPUs (AMD EPYC)."]}}